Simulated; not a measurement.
{"formula": "C17H14F3N3O2S", "space_group": "P-1", "property": "electric field gradients and quadrupole couplings", "method": {"name": "r²SCAN+rVV10", "program": "dft", "known_error": "In our tests on 74 crystals, 83 quadrupole couplings of various elements lay typically 10% from the measured ones, and within 25% four times in five, though small ones can be far off."}, "notes": ["The gradients are for atoms at rest. Vzz is the tensor's principal value of largest size. A coupling is the size of eQVzz/h, for the isotope's tabulated quadrupole moment Q (Stone, IAEA, INDC(NDS)-0833, 2021). A site's number counts its element's sites in the structure's order.", "Our tests had no ²H, and no ¹⁴N in a molecule. Where water or a CH₃, NH₃ or NH₄ group turns, a measured coupling is an average, and can be far smaller.", "The remaining notes are on the crystal's structure and ground state.", "In a crystal of molecules, the gap in r²SCAN+rVV10 was typically 35 to 45% narrower than by G₀W₀ in our tests."], "caution": "Some of these results are doubtful; see the notes after them.", "values": {"sites": {"C1": {"Vzz_1e21_V_per_m2": 3.0, "asymmetry": 0.02}, "C2": {"Vzz_1e21_V_per_m2": 3.35, "asymmetry": 0.22}, "C3": {"Vzz_1e21_V_per_m2": -1.06, "asymmetry": 0.25}, "C4": {"Vzz_1e21_V_per_m2": 2.7, "asymmetry": 0.21}, "C5": {"Vzz_1e21_V_per_m2": 2.98, "asymmetry": 0.13}, "C6": {"Vzz_1e21_V_per_m2": -3.91, "asymmetry": 0.06}, "C7": {"Vzz_1e21_V_per_m2": 2.97, "asymmetry": 0.21}, "C8": {"Vzz_1e21_V_per_m2": 1.18, "asymmetry": 0.4}, "C9": {"Vzz_1e21_V_per_m2": -2.23, "asymmetry": 0.4}, "C10": {"Vzz_1e21_V_per_m2": 0.75, "asymmetry": 0.17}, "C11": {"Vzz_1e21_V_per_m2": 2.93, "asymmetry": 0.14}, "C12": {"Vzz_1e21_V_per_m2": 2.71, "asymmetry": 0.26}, "C13": {"Vzz_1e21_V_per_m2": -1.9, "asymmetry": 0.96}, "C14": {"Vzz_1e21_V_per_m2": -2.47, "asymmetry": 0.12}, "C15": {"Vzz_1e21_V_per_m2": 3.04, "asymmetry": 0.16}, "C16": {"Vzz_1e21_V_per_m2": 3.31, "asymmetry": 0.22}, "C17": {"Vzz_1e21_V_per_m2": -3.0, "asymmetry": 0.45}, "H1": {"Vzz_1e21_V_per_m2": 2.87, "asymmetry": 0.05, "isotope": "2H", "quadrupole_coupling_size_MHz": 0.198, "highest_NQR_line_MHz": 0.152}, "H2": {"Vzz_1e21_V_per_m2": 2.89, "asymmetry": 0.07, "isotope": "2H", "quadrupole_coupling_size_MHz": 0.2, "highest_NQR_line_MHz": 0.153}, "H3": {"Vzz_1e21_V_per_m2": 2.82, "asymmetry": 0.07, "isotope": "2H", "quadrupole_coupling_size_MHz": 0.195, "highest_NQR_line_MHz": 0.149}, "H4": {"Vzz_1e21_V_per_m2": 3.04, "asymmetry": 0.08, "isotope": "2H", "quadrupole_coupling_size_MHz": 0.21, "highest_NQR_line_MHz": 0.162}, "H5": {"Vzz_1e21_V_per_m2": 2.81, "asymmetry": 0.04, "isotope": "2H", "quadrupole_coupling_size_MHz": 0.194, "highest_NQR_line_MHz": 0.147}, "H6": {"Vzz_1e21_V_per_m2": 2.87, "asymmetry": 0.06, "isotope": "2H", "quadrupole_coupling_size_MHz": 0.198, "highest_NQR_line_MHz": 0.152}, "H7": {"Vzz_1e21_V_per_m2": 2.79, "asymmetry": 0.08, "isotope": "2H", "quadrupole_coupling_size_MHz": 0.193, "highest_NQR_line_MHz": 0.148}, "H8": {"Vzz_1e21_V_per_m2": 3.07, "asymmetry": 0.17, "isotope": "2H", "quadrupole_coupling_size_MHz": 0.212, "highest_NQR_line_MHz": 0.169}, "H9": {"Vzz_1e21_V_per_m2": 2.85, "asymmetry": 0.05, "isotope": "2H", "quadrupole_coupling_size_MHz": 0.197, "highest_NQR_line_MHz": 0.15}, "H10": {"Vzz_1e21_V_per_m2": 2.81, "asymmetry": 0.03, "isotope": "2H", "quadrupole_coupling_size_MHz": 0.194, "highest_NQR_line_MHz": 0.147}, "H11": {"Vzz_1e21_V_per_m2": 2.76, "asymmetry": 0.03, "isotope": "2H", "quadrupole_coupling_size_MHz": 0.191, "highest_NQR_line_MHz": 0.144}, "H12": {"Vzz_1e21_V_per_m2": 3.25, "asymmetry": 0.17, "isotope": "2H", "quadrupole_coupling_size_MHz": 0.224, "highest_NQR_line_MHz": 0.178}, "H13": {"Vzz_1e21_V_per_m2": 2.95, "asymmetry": 0.07, "isotope": "2H", "quadrupole_coupling_size_MHz": 0.204, "highest_NQR_line_MHz": 0.156}, "H14": {"Vzz_1e21_V_per_m2": 2.91, "asymmetry": 0.04, "isotope": "2H", "quadrupole_coupling_size_MHz": 0.201, "highest_NQR_line_MHz": 0.153}, "O1": {"Vzz_1e21_V_per_m2": 11.7, "asymmetry": 0.23, "isotope": "17O", "quadrupole_coupling_size_MHz": 7.22, "highest_NQR_line_MHz": 2.14}, "O2": {"Vzz_1e21_V_per_m2": 12.2, "asymmetry": 0.15, "isotope": "17O", "quadrupole_coupling_size_MHz": 7.55, "highest_NQR_line_MHz": 2.26}, "N1": {"Vzz_1e21_V_per_m2": 8.02, "asymmetry": 1.0, "isotope": "14N", "quadrupole_coupling_size_MHz": 3.96, "highest_NQR_line_MHz": 3.96}, "N2": {"Vzz_1e21_V_per_m2": -8.59, "asymmetry": 0.46, "Vzz_axis": "at 72° to the line to its nearest atom, an H", "isotope": "14N", "quadrupole_coupling_size_MHz": 4.25, "highest_NQR_line_MHz": 3.67}, "N3": {"Vzz_1e21_V_per_m2": -7.62, "asymmetry": 0.43, "Vzz_axis": "at 88° to its shortest bond (to N)", "isotope": "14N", "quadrupole_coupling_size_MHz": 3.77, "highest_NQR_line_MHz": 3.23}, "S": {"Vzz_1e21_V_per_m2": 2.61, "asymmetry": 0.29, "isotope": "33S", "quadrupole_coupling_size_MHz": 4.38, "highest_NQR_line_MHz": 2.22}, "F1": {"Vzz_1e21_V_per_m2": 27.5, "asymmetry": 0.05}, "F2": {"Vzz_1e21_V_per_m2": 27.2, "asymmetry": 0.05}, "F3": {"Vzz_1e21_V_per_m2": 27.5, "asymmetry": 0.05}}}, "structure": {"cell": {"a": 4.993, "b": 9.837, "c": 16.388, "alpha": 95.94, "beta": 97.08, "gamma": 99.79}, "sites": [["C", "2i", 0.0192, 0.3822, 0.1948], ["C", "2i", 0.0592, 0.3726, 0.1117], ["C", "2i", 0.0517, 0.9222, 0.1853], ["C", "2i", 0.1195, 0.7297, 0.9441], ["C", "2i", 0.1539, 0.8523, 0.5358], ["C", "2i", 0.1881, 0.1932, 0.8396], ["C", "2i", 0.1888, 0.7068, 0.7782], ["C", "2i", 0.2021, -0.0005, 0.1343], ["C", "2i", 0.2481, 0.7366, 0.5025], ["C", "2i", 0.2857, 0.4689, 0.0838], ["C", "2i", 0.2795, 0.9221, 0.6128], ["C", "2i", 0.3255, 0.82, 0.9175], ["C", "2i", 0.3651, 0.8112, 0.8341], ["C", "2i", 0.4119, 0.089, 0.1878], ["C", "2i", 0.4092, 0.2421, 0.3789], ["C", "2i", 0.4675, 0.6897, 0.5441], ["C", "2i", 0.4943, 0.8725, 0.6548], ["H", "2i", -0.0214, 0.8845, 0.5028], ["H", "2i", 0.0978, 0.7379, 1.0094], ["H", "2i", 0.1496, 0.4631, 0.2393], ["H", "2i", 0.1621, 0.9937, 0.0679], ["H", "2i", 0.2587, 0.4651, 0.0165], ["H", "2i", 0.2137, 0.6914, 0.7135], ["H", "2i", 0.2057, 1.0106, 0.6411], ["H", "2i", 0.2283, 0.7979, 0.3204], ["H", "2i", 0.2416, 0.2787, 0.3448], ["H", "2i", 0.2958, 0.5759, 0.1114], ["H", "2i", 0.4847, 0.441, 0.1034], ["H", "2i", 0.4584, 0.6897, 0.3424], ["H", "2i", 0.459, 0.8986, 0.9625], ["H", "2i", 0.4569, 0.3988, 0.4825], ["O", "2i", 0.1085, 0.5016, 0.4068], ["O", "2i", 0.1794, 0.3164, 0.6107], ["N", "2i", 0.1529, 0.9576, 0.2651], ["N", "2i", 0.2585, 0.702, 0.3345], ["N", "2i", 0.3724, 0.059, 0.2657], ["S", "2i", 0.0869, 0.6451, 0.405], ["F", "2i", 0.1133, 0.3189, 0.848], ["F", "2i", 0.3263, 0.1799, 0.9135], ["F", "2i", 0.3663, 0.1982, 0.7843]], "relaxed_in": "r²SCAN+rVV10", "starting_structure": "a measured one from the Crystallography Open Database"}, "ground_state": {"method": "r²SCAN+rVV10", "program": "dft", "energy_above_hull_meV_per_atom": 299, "magnetic_order": "none"}, "notes_on_the_results": {"notes": ["By Löwdin's projections, N1's p orbital along the axis of Vzz holds 0.99 electrons, and the two across it 1.40 each on average; N2's p orbital along the axis of Vzz holds 1.77 electrons, and the two across it 1.30 each on average; N3's p orbital along the axis of Vzz holds 1.49 electrons, and the two across it 1.13 each on average. These counts move charge from anions to cations, so they compare only between sites with like neighbours, and to about 0.03 electron. In our tests such counts followed large changes of a gradient, but not always those of about 10%.", "Where the asymmetry is near 1, Vzz's sign and axis say little.", "The remaining notes are on the crystal's structure and ground state.", "Its volume ends 6% smaller than in the measured structure from which it began. The calculation leaves out thermal and zero-point expansion."]}, "run_times": {"this_property": ["r²SCAN+rVV10 single point with electric field gradients (80 atoms, 56 k-points): 24 s on 16 vCPUs (AMD EPYC).", "r²SCAN+rVV10 single point (80 atoms, 56 k-points): 31 s on 16 vCPUs (AMD EPYC).", "Together these used 15 vCPU-minutes."]}}